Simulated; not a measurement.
{"formula": "La2Rh3Al9", "space_group": "Cmcm", "property": "relaxed structure and formation energy", "method": {"name": "r²SCAN", "program": "dft", "known_error": "On alloys and other crystals with few anions or none in our tests, it missed measured formation enthalpies by 0.05 eV per atom and volumes by 1.5% on average. Its competing phases and elements may have used any of our builds. Put on one zero, their energies agreed within 0.13 meV per atom in nine of ten, but about one magnetic run in fifty ended in another state."}, "notes": ["A learned potential took the relaxation's first steps, and DFT finished it. No distortion of lower symmetry was looked for, except any that an order of spins or orbitals brings, so the crystal may be unstable against one.", "The hull is built from a list of measured and predicted phases of these elements, in the same method. Most of those were relaxed by a learned potential and then loosely by DFT, which in a few left the potential's cell as it was.", "In our tests the cohesive energies of 22 transition metals missed by 0.4 eV per atom on average, and a compound carries its elements' errors in proportion.", "The states at the Fermi level are averaged over about 0.1 eV.", "A label such as Rh1 counts that element's sites, in the structure's order.", "The formation energy is relative to double hcp La, fcc Rh and fcc Al.", "Our list of phases has no other structure of this formula, so none was compared.", "The relaxed crystal is itself among the listed phases, one from the Materials Project."], "structure": {"cell": {"a": 13.163, "b": 7.738, "c": 9.626}, "sites": [["La", "8g", 0.1611, 0.167, 0.25], ["Rh", "4a", 0, 0, 0], ["Rh", "8e", 0.3293, 0, 0], ["Al", "4c", 0, 0.8658, 0.25], ["Al", "8f", 0, 0.3346, 0.0362], ["Al", "8g", 0.1027, 0.5573, 0.25], ["Al", "16h", 0.1659, 0.1702, 0.5733]], "relaxed_in": "r²SCAN", "before_relaxation": {"source": "a calculated one from the Materials Project", "space_group": "Cmcm", "cell": {"a": 13.142, "b": 7.73, "c": 9.634}, "sites": [["La", "8g", 0.1618, 0.1664, 0.25], ["Rh", "4a", 0, 0, 0], ["Rh", "8e", 0.3291, 0, 0], ["Al", "4c", 0, 0.8658, 0.25], ["Al", "8f", 0, 0.3351, 0.0392], ["Al", "8g", 0.1026, 0.557, 0.25], ["Al", "16h", 0.1654, 0.1709, 0.5728]]}}, "values": {"formation_energy_eV_per_atom": -0.833, "energy_above_hull_meV_per_atom": 0, "cohesive_energy_eV_per_atom": 4.87, "band_gap_eV": 0.0, "states_at_fermi_level_per_eV_per_atom": 0.39, "unenhanced_sommerfeld_coefficient_mJ_per_K2_per_mol_of_atoms": 0.93, "density_g_per_cm3": 5.62, "volume_Å3_per_atom": 17.51, "magnetic_order": "none", "dimensions_of_bonding": 3, "is_polar": false, "nearest_neighbours_Å": {"Rh–Al": 2.61, "La–Al": 3.11}, "neighbours": {"La": "11 Al at 3.11 to 3.23 Å and 6 Rh (2 at 3.46, 2 at 3.52 and 2 at 3.53 Å)", "Rh1 and Rh2": "8 Al at 2.61 to 2.65 Å and 4 La at 3.46 to 3.53 Å", "Al1": "2 Rh at 2.62 Å, 8 Al (2 at 2.74, 4 at 2.78 and 2 at 3.16 Å) and 2 La at 3.15 Å [distorted icosahedron]", "Al2": "3 Rh at 2.61 Å, 8 Al at 2.65 to 3.18 Å and 2 La at 3.23 Å", "Al3": "2 Rh at 2.61 Å, 8 Al at 2.70 to 3.18 Å and 2 La at 3.12 and 3.22 Å", "Al4": "3 Rh (1 at 2.62 and 2 at 2.65 Å), 5 Al at 2.74 to 2.99 Å and 3 La (2 at 3.11 and 1 at 3.12 Å)"}, "lowest_mixture_of_other_formulas": [{"formula": "LaRhAl4", "space_group": "Pmma", "share_of_atoms": 0.857, "formation_energy_eV_per_atom": -0.732, "structure_is_by_analogy": true}, {"formula": "RhAl", "space_group": "Pm-3m", "share_of_atoms": 0.143, "formation_energy_eV_per_atom": -1.167, "structure_is_from": "the Materials Project"}], "energy_above_that_mixture_meV_per_atom": -38}, "notes_on_the_results": {"notes": ["No lower state came from starting with parallel spins."]}, "run_times": {"relaxation_and_ground_state": ["The learned potential PET-MAD, first guess at the structure, which DFT may not use (28 atoms): 15 s on 4 vCPUs (AMD EPYC).", "r²SCAN single point (28 atoms, 3×3×3 k-mesh, spin-polarised): 40 s on 4 vCPUs (AMD EPYC).", "r²SCAN single point, 4 runs (28 atoms): from 9 s (72 k-points, light settings) to 16 s (72 k-points, spin-polarised, light settings) on 16 vCPUs (AMD EPYC), summing to 53 s.", "r²SCAN relaxation (28 atoms, 96 k-points, 5 steps): 17 s on 16 vCPUs (AMD EPYC).", "r²SCAN single point with band energies (28 atoms, 96 k-points, bands at 106 k-points): 25 s on 16 vCPUs (AMD EPYC).", "Together these used 29 vCPU-minutes."]}}